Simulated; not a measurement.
{"formula": "Zn3GaB6PO12", "space_group": "R3m", "property": "electric field gradients and quadrupole couplings", "method": {"name": "r²SCAN", "program": "dft", "known_error": "In our tests on 74 crystals, 83 quadrupole couplings of various elements lay typically 10% from the measured ones, and within 25% four times in five, though small ones can be far off."}, "notes": ["The gradients are for atoms at rest. Vzz is the tensor's principal value of largest size. A coupling is the size of eQVzz/h, for the isotope's tabulated quadrupole moment Q (Stone, IAEA, INDC(NDS)-0833, 2021). A site's number counts its element's sites in the structure's order.", "The remaining notes are on the crystal's structure and ground state.", "The gap in r²SCAN is typically 20 to 30% too narrow, by our tests."], "caution": "Some of these results are doubtful; see the notes after them.", "values": {"sites": {"Zn": {"Vzz_1e21_V_per_m2": -7.14, "asymmetry": 0.06, "isotope": "67Zn", "quadrupole_coupling_size_MHz": 21.1, "highest_NQR_line_MHz": 6.31}, "Ga": {"Vzz_1e21_V_per_m2": -10.8, "asymmetry": 0.0, "Vzz_axis": "along c", "isotope": "69Ga", "quadrupole_coupling_size_MHz": 44.7, "highest_NQR_line_MHz": 22.4}, "B": {"Vzz_1e21_V_per_m2": 0.37, "asymmetry": 0.37, "isotope": "11B", "quadrupole_coupling_size_MHz": 0.361, "highest_NQR_line_MHz": 0.184}, "P": {"Vzz_1e21_V_per_m2": 5.0, "asymmetry": 0.0}, "O1": {"Vzz_1e21_V_per_m2": -10.6, "asymmetry": 0.33, "isotope": "17O", "quadrupole_coupling_size_MHz": 6.57, "highest_NQR_line_MHz": 1.93}, "O2": {"Vzz_1e21_V_per_m2": -9.01, "asymmetry": 0.99, "isotope": "17O", "quadrupole_coupling_size_MHz": 5.58, "highest_NQR_line_MHz": 1.48}, "O3": {"Vzz_1e21_V_per_m2": -9.73, "asymmetry": 0.92, "isotope": "17O", "quadrupole_coupling_size_MHz": 6.02, "highest_NQR_line_MHz": 1.61}}}, "structure": {"cell": {"a": 10.799, "c": 6.58}, "sites": [["Zn", "9b", 0.1115, 0.8885, 0], ["Ga", "3a", 0, 0, 0.4594], ["B", "18c", 0.0835, 0.4147, 0.2781], ["P", "3a", 0, 0, 0.1196], ["O", "9b", 0.0917, 0.9083, 0.5885], ["O", "9b", 0.1906, 0.8094, 0.1999], ["O", "18c", 0.0501, 0.3821, 0.494]], "relaxed_in": "r²SCAN", "starting_structure": "a calculated one from the Materials Project"}, "ground_state": {"method": "r²SCAN", "program": "dft", "energy_above_hull_meV_per_atom": 0, "magnetic_order": "none"}, "notes_on_the_results": {"notes": ["By Löwdin's projections, Ga's p orbital along the axis of Vzz holds 0.57 electrons, and the two across it 0.37 each on average. These counts move charge from anions to cations, so they compare only between sites with like neighbours, and to about 0.03 electron. In our tests such counts followed large changes of a gradient, but not always those of about 10%.", "Where the asymmetry is near 1, Vzz's sign and axis say little."]}, "run_times": {"this_property": ["r²SCAN single point with electric field gradients (23 atoms, 6×6×6 k-mesh): 20 s on 4 vCPUs (AMD EPYC).", "r²SCAN single point (23 atoms, 6×6×6 k-mesh): 35 s on 4 vCPUs (AMD EPYC).", "Together these used 3.7 vCPU-minutes."]}}